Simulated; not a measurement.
{"material": "amorphous Zn₀.₉Ta₀.₁O₁.₁₅ on 4H-SiC", "family": "amorphous insulators on GaN and silicon carbide", "design": {"channel": "4H-SiC", "host": "Zn", "guest": "Ta", "share": 0.1, "nitrogen": 0}, "what": "one periodic stack of amorphous Zn₀.₉Ta₀.₁O₁.₁₅ and 4H-SiC(0001), with two interfaces", "formula": "Ta6Zn51C120H24O78Si120", "method": "Quenched from the melt with the learned potential PET-MAD, and partly relaxed in r²SCAN with the channel's inner planes held. The barriers use this stack's line-up, HSE06 edges for the channel, and dielectric-dependent PBE0 edges for the vibrating glass. The channel is two mirrored halves, whose backs are capped with hydrogen and face each other across a gap.", "check_against_measurements": {"summary": "Barriers for holes were compared with 18 photoemission values from three groups, mostly of simple oxides on GaN. A change of insulator within one group's values was 0.63 eV off, against 1.03 eV for predicting no change, but among the metal oxides alone it was hardly better than predicting no change. Barriers for electrons failed the same check (1.6 eV off, no better than no change), and oxynitrides, the interface's own dipole and the other properties are unchecked.", "properties": {"barrier for holes": {"bar": "missed, with an error in a change of 0.63 eV, where 0.5 was allowed and predicting no change gives 1.03", "least_change_taken_as_resolved": "0.65 eV"}}, "failed": {"barrier for electrons": "an error in a change of 1.63 eV, against a bar of 0.50 and 1.60 for predicting no change"}}, "known_limit": "Against 12 measured cases on GaN and SiC, ten of this method's conduction edges were within about 0.8 eV, as often high as low. MgO's was about 3 eV too low, and that of an oxide of Al and Ti 1.5 eV too high. So a change in the barrier for electrons between insulators was no better than predicting none.", "caveats": ["By our own rule, a cell is partly crystallised if its cations' strongest Bragg peak is over half a perfect crystal's. Glassy ones have 0.15 to 0.4 of it, and some lie between.", "The hybrid's gaps of these glasses can miss those of real films by about 2 eV either way. Silica's is 9.9 eV against a measured 8.9 (Afanas'ev and Stesmans, 2000), and MgO's barriers on GaN are 2.3 eV for holes and 0.1 for electrons, against a measured 1.2 and 2.8 (Supardan and colleagues, 2019)."], "quench_ps": 14.7, "partly_crystallised": false, "strongest_bragg_peak_of_the_cations": 0.402, "barriers_ev": {"electrons": -1.315, "holes": 1.741}, "r2scan_gap_at_one_k_point_ev": 1.686, "largest_force_left_ev_angstrom": 0.072, "structure_from_learned_potential": {"lattice_angstrom": [[9.228, 5.328, 0.0], [-9.228, 5.328, 0.0], [0.0, 0.0, 45.929]], "sites_fractional": [["Si", 0.0009, 0.5032, 0.5976], ["Si", 0.1694, 0.8372, 0.5965], ["Si", 0.0014, 0.0064, 0.5965], ["Si", 0.1682, 0.3375, 0.5976], ["Si", 0.3365, 0.6702, 0.5961], ["Si", 0.3354, 0.1703, 0.5977], ["Si", 0.5014, 0.5047, 0.5967], ["Si", 0.6694, 0.8393, 0.5973], ["Si", 0.5019, 0.0061, 0.5974], ["Si", 0.6694, 0.3394, 0.5966], ["Si", 0.8374, 0.6753, 0.5971], ["Si", 0.836, 0.1723, 0.5974], ["C", 0.1682, 0.6693, 0.5834], ["C", 0.336, 0.005, 0.5833], ["C", 0.1699, 0.1718, 0.5836], ["C", 0.3343, 0.5026, 0.5831], ["C", 0.5023, 0.8389, 0.5835], ["C", 0.5007, 0.3366, 0.5836], ["C", 0.6681, 0.6714, 0.5833], ["C", 0.8346, 0.0048, 0.5832], ["C", 0.6687, 0.1711, 0.5836], ["C", 0.8359, 0.5059, 0.5835], ["C", 0.0034, 0.8396, 0.5831], ["C", 0.0021, 0.337, 0.5834], ["Si", 0.1666, 0.6668, 0.5421], ["Si", 0.3339, 0.0011, 0.5421], ["Si", 0.1674, 0.1676, 0.5422], ["Si", 0.3332, 0.5001, 0.5419], ["Si", 0.5004, 0.8345, 0.5421], ["Si", 0.4998, 0.3336, 0.5421], ["Si", 0.6668, 0.6675, 0.5421], ["Si", 0.8334, 0.0007, 0.542], ["Si", 0.6669, 0.1672, 0.5422], ["Si", 0.8339, 0.5011, 0.5422], ["Si", 0.0005, 0.8343, 0.542], ["Si", 0.0003, 0.3338, 0.5422], ["C", 0.1667, 0.5, 0.5283], ["C", 0.3333, 0.8333, 0.5283], ["C", 0.1667, 1.0, 0.5283], ["C", 0.3333, 0.3333, 0.5283], ["C", 0.5, 0.6667, 0.5283], ["C", 0.5, 0.1667, 0.5283], ["C", 0.6667, 0.5, 0.5283], ["C", 0.8333, 0.8333, 0.5283], ["C", 0.6667, 1.0, 0.5283], ["C", 0.8333, 0.3333, 0.5283], ["C", 0.0, 0.6667, 0.5283], ["C", 0.0, 0.1667, 0.5283], ["Si", 0.1667, 0.5, 0.487], ["Si", 0.3333, 0.8333, 0.487], ["Si", 0.1667, 1.0, 0.487], ["Si", 0.3333, 0.3333, 0.487], ["Si", 0.5, 0.6667, 0.487], ["Si", 0.5, 0.1667, 0.487], ["Si", 0.6667, 0.5, 0.487], ["Si", 0.8333, 0.8333, 0.487], ["Si", 0.6667, 1.0, 0.487], ["Si", 0.8333, 0.3333, 0.487], ["Si", 0.0, 0.6667, 0.487], ["Si", 0.0, 0.1667, 0.487], ["C", 0.1667, 0.6667, 0.4733], ["C", 0.3333, 0.0, 0.4733], ["C", 0.1667, 0.1667, 0.4733], ["C", 0.3333, 0.5, 0.4733], ["C", 0.5, 0.8333, 0.4733], ["C", 0.5, 0.3333, 0.4733], ["C", 0.6667, 0.6667, 0.4733], ["C", 0.8333, 0.0, 0.4733], ["C", 0.6667, 0.1667, 0.4733], ["C", 0.8333, 0.5, 0.4733], ["C", 0.0, 0.8333, 0.4733], ["C", 0.0, 0.3333, 0.4733], ["Si", 0.1667, 0.6667, 0.4322], ["Si", 0.3333, 0.0, 0.4322], ["Si", 0.1667, 0.1667, 0.4322], ["Si", 0.3333, 0.5, 0.4322], ["Si", 0.5, 0.8333, 0.4322], ["Si", 0.5, 0.3333, 0.4322], ["Si", 0.6667, 0.6667, 0.4322], ["Si", 0.8333, 0.0, 0.4322], ["Si", 0.6667, 0.1667, 0.4322], ["Si", 0.8333, 0.5, 0.4322], ["Si", 0.0, 0.8333, 0.4322], ["Si", 0.0, 0.3333, 0.4322], ["C", 1.0, 0.5, 0.4186], ["C", 0.1667, 0.8333, 0.4186], ["C", 0.0, 0.0, 0.4186], ["C", 0.1667, 0.3333, 0.4186], ["C", 0.3333, 0.6667, 0.4186], ["C", 0.3333, 0.1667, 0.4186], ["C", 0.5, 0.5, 0.4186], ["C", 0.6667, 0.8333, 0.4186], ["C", 0.5, 1.0, 0.4186], ["C", 0.6667, 0.3333, 0.4186], ["C", 0.8333, 0.6667, 0.4186], ["C", 0.8333, 0.1667, 0.4186], ["Si", 1.0, 0.5, 0.3774], ["Si", 0.1667, 0.8333, 0.3774], ["Si", 0.0, 0.0, 0.3774], ["Si", 0.1667, 0.3333, 0.3774], ["Si", 0.3333, 0.6667, 0.3774], ["Si", 0.3333, 0.1667, 0.3774], ["Si", 0.5, 0.5, 0.3774], ["Si", 0.6667, 0.8333, 0.3774], ["Si", 0.5, 1.0, 0.3774], ["Si", 0.6667, 0.3333, 0.3774], ["Si", 0.8333, 0.6667, 0.3774], ["Si", 0.8333, 0.1667, 0.3774], ["C", 0.1667, 0.6667, 0.3637], ["C", 0.3333, 0.0, 0.3637], ["C", 0.1667, 0.1667, 0.3637], ["C", 0.3333, 0.5, 0.3637], ["C", 0.5, 0.8333, 0.3637], ["C", 0.5, 0.3333, 0.3637], ["C", 0.6667, 0.6667, 0.3637], ["C", 0.8333, 0.0, 0.3637], ["C", 0.6667, 0.1667, 0.3637], ["C", 0.8333, 0.5, 0.3637], ["C", 0.0, 0.8333, 0.3637], ["C", 0.0, 0.3333, 0.3637], ["H", 0.1667, 0.6667, 0.3404], ["H", 0.3333, 0.0, 0.3404], ["H", 0.1667, 0.1667, 0.3404], ["H", 0.3333, 0.5, 0.3404], ["H", 0.5, 0.8333, 0.3404], ["H", 0.5, 0.3333, 0.3404], ["H", 0.6667, 0.6667, 0.3404], ["H", 0.8333, 0.0, 0.3404], ["H", 0.6667, 0.1667, 0.3404], ["H", 0.8333, 0.5, 0.3404], ["H", 0.0, 0.8333, 0.3404], ["H", 0.0, 0.3333, 0.3404], ["Si", 0.0024, 0.504, 0.9999], ["Si", 0.1676, 0.8343, 0.0002], ["Si", 0.9987, 0.0005, 0.9996], ["Si", 0.1686, 0.336, 0.9995], ["Si", 0.3318, 0.6681, 0.9997], ["Si", 0.3336, 0.168, 0.9995], ["Si", 0.4997, 0.5024, 0.9995], ["Si", 0.6649, 0.8347, 0.9999], ["Si", 0.5002, 0.0016, 0.999], ["Si", 0.6666, 0.3348, 1.0], ["Si", 0.832, 0.664, 0.9999], ["Si", 0.8339, 0.1685, 0.0002], ["C", 0.1673, 0.6684, 0.0141], ["C", 0.334, 0.0015, 0.0133], ["C", 0.1662, 0.1674, 0.0131], ["C", 0.3334, 0.5026, 0.0134], ["C", 0.4984, 0.8345, 0.0132], ["C", 0.5001, 0.3351, 0.0134], ["C", 0.6669, 0.6681, 0.0135], ["C", 0.8328, 0.0009, 0.0138], ["C", 0.666, 0.1675, 0.0133], ["C", 0.8338, 0.4995, 0.0137], ["C", 0.9995, 0.8336, 0.013], ["C", 0.0014, 0.336, 0.0133], ["Si", 0.1669, 0.6669, 0.0549], ["Si", 0.3336, 0.0003, 0.0545], ["Si", 0.1665, 0.1668, 0.0544], ["Si", 0.3333, 0.5005, 0.0546], ["Si", 0.4996, 0.8335, 0.0545], ["Si", 0.5, 0.3337, 0.0545], ["Si", 0.6667, 0.6669, 0.0545], ["Si", 0.8333, 0.0001, 0.0547], ["Si", 0.6663, 0.1666, 0.0546], ["Si", 0.8334, 0.4998, 0.0548], ["Si", 0.9998, 0.8335, 0.0545], ["Si", 0.0003, 0.3339, 0.0545], ["C", 0.1667, 0.5, 0.0684], ["C", 0.3333, 0.8333, 0.0684], ["C", 0.1667, 1.0, 0.0684], ["C", 0.3333, 0.3333, 0.0684], ["C", 0.5, 0.6667, 0.0684], ["C", 0.5, 0.1667, 0.0684], ["C", 0.6667, 0.5, 0.0684], ["C", 0.8333, 0.8333, 0.0684], ["C", 0.6667, 1.0, 0.0684], ["C", 0.8333, 0.3333, 0.0684], ["C", 0.0, 0.6667, 0.0684], ["C", 0.0, 0.1667, 0.0684], ["Si", 0.1667, 0.5, 0.1096], ["Si", 0.3333, 0.8333, 0.1096], ["Si", 0.1667, 1.0, 0.1096], ["Si", 0.3333, 0.3333, 0.1096], ["Si", 0.5, 0.6667, 0.1096], ["Si", 0.5, 0.1667, 0.1096], ["Si", 0.6667, 0.5, 0.1096], ["Si", 0.8333, 0.8333, 0.1096], ["Si", 0.6667, 1.0, 0.1096], ["Si", 0.8333, 0.3333, 0.1096], ["Si", 0.0, 0.6667, 0.1096], ["Si", 0.0, 0.1667, 0.1096], ["C", 0.1667, 0.6667, 0.1234], ["C", 0.3333, 0.0, 0.1234], ["C", 0.1667, 0.1667, 0.1234], ["C", 0.3333, 0.5, 0.1234], ["C", 0.5, 0.8333, 0.1234], ["C", 0.5, 0.3333, 0.1234], ["C", 0.6667, 0.6667, 0.1234], ["C", 0.8333, 0.0, 0.1234], ["C", 0.6667, 0.1667, 0.1234], ["C", 0.8333, 0.5, 0.1234], ["C", 0.0, 0.8333, 0.1234], ["C", 0.0, 0.3333, 0.1234], ["Si", 0.1667, 0.6667, 0.1645], ["Si", 0.3333, 0.0, 0.1645], ["Si", 0.1667, 0.1667, 0.1645], ["Si", 0.3333, 0.5, 0.1645], ["Si", 0.5, 0.8333, 0.1645], ["Si", 0.5, 0.3333, 0.1645], ["Si", 0.6667, 0.6667, 0.1645], ["Si", 0.8333, 0.0, 0.1645], ["Si", 0.6667, 0.1667, 0.1645], ["Si", 0.8333, 0.5, 0.1645], ["Si", 0.0, 0.8333, 0.1645], ["Si", 0.0, 0.3333, 0.1645], ["C", 1.0, 0.5, 0.1781], ["C", 0.1667, 0.8333, 0.1781], ["C", 0.0, 0.0, 0.1781], ["C", 0.1667, 0.3333, 0.1781], ["C", 0.3333, 0.6667, 0.1781], ["C", 0.3333, 0.1667, 0.1781], ["C", 0.5, 0.5, 0.1781], ["C", 0.6667, 0.8333, 0.1781], ["C", 0.5, 1.0, 0.1781], ["C", 0.6667, 0.3333, 0.1781], ["C", 0.8333, 0.6667, 0.1781], ["C", 0.8333, 0.1667, 0.1781], ["Si", 1.0, 0.5, 0.2193], ["Si", 0.1667, 0.8333, 0.2193], ["Si", 0.0, 0.0, 0.2193], ["Si", 0.1667, 0.3333, 0.2193], ["Si", 0.3333, 0.6667, 0.2193], ["Si", 0.3333, 0.1667, 0.2193], ["Si", 0.5, 0.5, 0.2193], ["Si", 0.6667, 0.8333, 0.2193], ["Si", 0.5, 1.0, 0.2193], ["Si", 0.6667, 0.3333, 0.2193], ["Si", 0.8333, 0.6667, 0.2193], ["Si", 0.8333, 0.1667, 0.2193], ["C", 0.1667, 0.6667, 0.233], ["C", 0.3333, 0.0, 0.233], ["C", 0.1667, 0.1667, 0.233], ["C", 0.3333, 0.5, 0.233], ["C", 0.5, 0.8333, 0.233], ["C", 0.5, 0.3333, 0.233], ["C", 0.6667, 0.6667, 0.233], ["C", 0.8333, 0.0, 0.233], ["C", 0.6667, 0.1667, 0.233], ["C", 0.8333, 0.5, 0.233], ["C", 0.0, 0.8333, 0.233], ["C", 0.0, 0.3333, 0.233], ["H", 0.1667, 0.6667, 0.2563], ["H", 0.3333, 0.0, 0.2563], ["H", 0.1667, 0.1667, 0.2563], ["H", 0.3333, 0.5, 0.2563], ["H", 0.5, 0.8333, 0.2563], ["H", 0.5, 0.3333, 0.2563], ["H", 0.6667, 0.6667, 0.2563], ["H", 0.8333, 0.0, 0.2563], ["H", 0.6667, 0.1667, 0.2563], ["H", 0.8333, 0.5, 0.2563], ["H", 0.0, 0.8333, 0.2563], ["H", 0.0, 0.3333, 0.2563], ["O", 0.3434, 0.6705, 0.632], ["O", 0.4358, 0.4349, 0.909], ["Zn", 0.4442, 0.3053, 0.8807], ["Zn", 0.8911, 0.1164, 0.7637], ["Zn", 0.2132, 0.0733, 0.8264], ["Zn", 0.8376, 0.839, 0.6607], ["Zn", 0.5139, 0.6856, 0.6574], ["O", 0.8377, 0.177, 0.6332], ["Zn", 0.3437, 0.8377, 0.6538], ["O", 0.788, 0.7665, 0.9078], ["Zn", 0.7002, 0.2079, 0.7992], ["Zn", 0.9816, 0.8323, 0.8956], ["Zn", 0.5957, 0.6276, 0.906], ["O", 0.8461, 0.0077, 0.6837], ["O", 0.3292, 0.505, 0.6855], ["O", 0.2387, 0.0572, 0.7341], ["O", 0.7252, 0.8073, 0.7972], ["O", 0.0214, 0.3607, 0.6865], ["O", 0.7018, 0.8886, 0.8504], ["Zn", 0.0573, 0.7269, 0.8175], ["Zn", 0.3021, 0.9532, 0.8784], ["O", 0.3111, 0.843, 0.9148], ["Zn", 0.5392, 0.882, 0.7636], ["O", 0.75, 0.5809, 0.7479], ["Zn", 0.4637, 0.5647, 0.7748], ["O", 0.6702, 0.0526, 0.9048], ["O", 0.6598, 0.8344, 0.9643], ["Zn", 0.4957, 0.3371, 0.9422], ["O", 0.0087, 0.1943, 0.904], ["O", 0.5444, 0.2269, 0.7409], ["O", 0.0133, 0.5274, 0.9642], ["O", 0.8375, 0.1732, 0.9647], ["Zn", 0.0117, 0.6911, 0.6762], ["Zn", 0.682, 0.1698, 0.9415], ["O", 0.0056, 0.671, 0.9136], ["O", 0.9892, 0.9984, 0.9637], ["O", 0.5003, 0.5066, 0.6327], ["O", 0.5031, 0.3414, 0.6849], ["O", 0.8097, 0.3514, 0.9113], ["O", 0.8711, 0.2016, 0.7992], ["O", 0.5835, 0.7411, 0.7406], ["O", 0.5021, 0.0536, 0.7938], ["O", 0.5055, 0.5308, 0.8187], ["O", 0.4159, 0.7188, 0.7886], ["Zn", 0.9967, 0.1764, 0.6581], ["Zn", 0.4979, 0.5902, 0.712], ["O", 0.0027, 0.016, 0.6323], ["Zn", 0.3025, 0.4089, 0.8344], ["Zn", 0.2127, 0.577, 0.7783], ["O", 0.1762, 0.831, 0.9644], ["O", 0.4906, 0.498, 0.9641], ["Ta", 0.8548, 0.8692, 0.8299], ["Zn", 0.3124, 0.0189, 0.9368], ["Zn", 0.6834, 0.9175, 0.7114], ["Zn", 0.1699, 0.5253, 0.656], ["Zn", 0.7679, 0.7696, 0.7569], ["O", 0.2158, 0.5642, 0.7354], ["Zn", 0.5472, 0.8863, 0.8786], ["Zn", 0.3235, 0.489, 0.939], ["O", 0.1785, 0.8434, 0.632], ["Zn", 0.7184, 0.2222, 0.7232], ["O", 0.505, 0.8371, 0.6851], ["Zn", 0.8372, 0.504, 0.9396], ["O", 0.0773, 0.2551, 0.7444], ["O", 0.5003, 0.0554, 0.8614], ["O", 0.0007, 0.4992, 0.6331], ["O", 0.2121, 0.8927, 0.8373], ["Zn", 0.8439, 0.3561, 0.6612], ["Zn", 0.3631, 0.253, 0.7155], ["Zn", 0.6925, 0.5039, 0.7088], ["Zn", 0.136, 0.1419, 0.8847], ["O", 0.1796, 0.2202, 0.6921], ["O", 0.1738, 0.5286, 0.9141], ["Ta", 0.158, 0.68, 0.9348], ["O", 0.0196, 0.9962, 0.8077], ["O", 0.7332, 0.412, 0.7987], ["Zn", 0.4062, 0.9199, 0.8258], ["Zn", 0.8348, 0.0566, 0.8801], ["O", 0.8279, 0.6554, 0.9644], ["Ta", 0.3941, 0.0709, 0.7584], ["O", 0.8696, 0.3995, 0.7442], ["O", 0.0282, 0.8793, 0.6819], ["O", 0.8268, 0.2387, 0.8603], ["O", 0.195, 0.6994, 0.6804], ["O", 0.0059, 0.7434, 0.7757], ["Zn", 0.8225, 0.8225, 0.9473], ["Zn", 0.6823, 0.5219, 0.6532], ["Zn", 0.003, 0.3675, 0.8899], ["O", 0.1696, 0.3398, 0.6339], ["Zn", 0.3406, 0.3477, 0.6583], ["Zn", 0.0025, 0.1743, 0.9452], ["O", 0.1699, 0.3377, 0.9639], ["Zn", 0.0218, 0.3616, 0.8202], ["O", 0.5048, 0.0036, 0.9628], ["O", 0.2823, 0.2331, 0.8539], ["O", 0.4756, 0.7168, 0.9058], ["O", 0.6715, 0.8465, 0.6332], ["O", 0.6704, 0.3456, 0.6322], ["O", 0.833, 0.5154, 0.6817], ["Zn", 0.5335, 0.7322, 0.8238], ["Ta", 0.873, 0.5287, 0.7705], ["Zn", 0.0733, 0.9483, 0.768], ["O", 0.8606, 0.6957, 0.8356], ["O", 0.7026, 0.0505, 0.744], ["O", 0.3791, 0.4187, 0.7415], ["O", 0.3244, 0.669, 0.9634], ["O", 0.6688, 0.3372, 0.9638], ["O", 0.3346, 0.1687, 0.6347], ["Ta", 0.6664, 0.2276, 0.8807], ["O", 0.2887, 0.1325, 0.7866], ["Zn", 0.1592, 0.9965, 0.6516], ["O", 0.5011, 0.0113, 0.6338], ["Zn", 0.5282, 0.199, 0.6599], ["Zn", 0.0282, 0.0227, 0.7087], ["Zn", 0.506, 0.8401, 0.9402], ["Zn", 0.6752, 0.0186, 0.659], ["Zn", 0.6689, 0.5025, 0.8287], ["O", 0.3984, 0.7622, 0.8493], ["O", 0.6804, 0.1839, 0.6823], ["O", 0.6604, 0.6574, 0.6837], ["O", 0.9242, 0.9596, 0.746], ["Zn", 0.2323, 0.2723, 0.7715], ["O", 0.181, 0.0002, 0.9026], ["O", 0.9659, 0.9727, 0.8656], ["Zn", 0.3248, 0.7538, 0.7128], ["O", 0.3394, 0.169, 0.9639], ["O", 0.1489, 0.4362, 0.856], ["O", 0.634, 0.3693, 0.8612], ["Ta", 0.1637, 0.3898, 0.7136], ["O", 0.3757, 0.8969, 0.7437], ["O", 0.5054, 0.2028, 0.911], ["O", 0.2123, 0.4032, 0.7973], ["O", 0.8399, 0.6884, 0.6325], ["Zn", 0.2954, 0.6094, 0.8778], ["O", 0.0361, 0.5445, 0.7994]]}, "structure_after_r2scan": {"lattice_angstrom": [[9.228, 5.328, 0.0], [-9.228, 5.328, 0.0], [0.0, 0.0, 45.929]], "sites_fractional": [["Si", 0.999, 0.4994, 0.5978], ["Si", 0.1678, 0.8334, 0.5967], ["Si", 0.9994, 0.0024, 0.5964], ["Si", 0.1661, 0.3335, 0.5974], ["Si", 0.334, 0.6657, 0.5962], ["Si", 0.333, 0.1662, 0.5975], ["Si", 0.4991, 0.5001, 0.5967], ["Si", 0.6668, 0.8347, 0.5971], ["Si", 0.4993, 0.0016, 0.5973], ["Si", 0.6672, 0.3353, 0.5966], ["Si", 0.8353, 0.6708, 0.5969], ["Si", 0.8337, 0.1684, 0.5971], ["C", 0.1664, 0.6659, 0.5836], ["C", 0.3339, 0.0013, 0.5833], ["C", 0.1678, 0.1681, 0.5836], ["C", 0.3327, 0.4991, 0.5831], ["C", 0.5, 0.8349, 0.5836], ["C", 0.499, 0.333, 0.5836], ["C", 0.6662, 0.6676, 0.5834], ["C", 0.8326, 0.0011, 0.5832], ["C", 0.6665, 0.1676, 0.5836], ["C", 0.8341, 0.5022, 0.5836], ["C", 0.0017, 0.8359, 0.5833], ["C", 0.0002, 0.3338, 0.5835], ["Si", 0.1663, 0.6662, 0.5422], ["Si", 0.3335, 0.0004, 0.5421], ["Si", 0.1671, 0.167, 0.5421], ["Si", 0.3329, 0.4995, 0.542], ["Si", 0.5, 0.8338, 0.5421], ["Si", 0.4995, 0.333, 0.5421], ["Si", 0.6665, 0.6668, 0.5421], ["Si", 0.833, 0.0001, 0.542], ["Si", 0.6666, 0.1666, 0.5422], ["Si", 0.8336, 0.5004, 0.5423], ["Si", 0.0003, 0.8337, 0.5421], ["Si", 0.0001, 0.3334, 0.5422], ["C", 0.1667, 0.5, 0.5283], ["C", 0.3333, 0.8333, 0.5283], ["C", 0.1667, 1.0, 0.5283], ["C", 0.3333, 0.3333, 0.5283], ["C", 0.5, 0.6667, 0.5283], ["C", 0.5, 0.1667, 0.5283], ["C", 0.6667, 0.5, 0.5283], ["C", 0.8333, 0.8333, 0.5283], ["C", 0.6667, 1.0, 0.5283], ["C", 0.8333, 0.3333, 0.5283], ["C", 0.0, 0.6667, 0.5283], ["C", 0.0, 0.1667, 0.5283], ["Si", 0.1667, 0.5, 0.487], ["Si", 0.3333, 0.8333, 0.487], ["Si", 0.1667, 1.0, 0.487], ["Si", 0.3333, 0.3333, 0.487], ["Si", 0.5, 0.6667, 0.487], ["Si", 0.5, 0.1667, 0.487], ["Si", 0.6667, 0.5, 0.487], ["Si", 0.8333, 0.8333, 0.487], ["Si", 0.6667, 1.0, 0.487], ["Si", 0.8333, 0.3333, 0.487], ["Si", 0.0, 0.6667, 0.487], ["Si", 0.0, 0.1667, 0.487], ["C", 0.1667, 0.6667, 0.4733], ["C", 0.3333, 0.0, 0.4733], ["C", 0.1667, 0.1667, 0.4733], ["C", 0.3333, 0.5, 0.4733], ["C", 0.5, 0.8333, 0.4733], ["C", 0.5, 0.3333, 0.4733], ["C", 0.6667, 0.6667, 0.4733], ["C", 0.8333, 0.0, 0.4733], ["C", 0.6667, 0.1667, 0.4733], ["C", 0.8333, 0.5, 0.4733], ["C", 0.0, 0.8333, 0.4733], ["C", 0.0, 0.3333, 0.4733], ["Si", 0.1667, 0.6667, 0.4322], ["Si", 0.3333, 0.0, 0.4322], ["Si", 0.1667, 0.1667, 0.4322], ["Si", 0.3333, 0.5, 0.4322], ["Si", 0.5, 0.8333, 0.4322], ["Si", 0.5, 0.3333, 0.4322], ["Si", 0.6667, 0.6667, 0.4322], ["Si", 0.8333, 0.0, 0.4322], ["Si", 0.6667, 0.1667, 0.4322], ["Si", 0.8333, 0.5, 0.4322], ["Si", 0.0, 0.8333, 0.4322], ["Si", 0.0, 0.3333, 0.4322], ["C", 1.0, 0.5, 0.4186], ["C", 0.1667, 0.8333, 0.4186], ["C", 0.0, 0.0, 0.4186], ["C", 0.1667, 0.3333, 0.4186], ["C", 0.3333, 0.6667, 0.4186], ["C", 0.3333, 0.1667, 0.4186], ["C", 0.5, 0.5, 0.4186], ["C", 0.6667, 0.8333, 0.4186], ["C", 0.5, 1.0, 0.4186], ["C", 0.6667, 0.3333, 0.4186], ["C", 0.8333, 0.6667, 0.4186], ["C", 0.8333, 0.1667, 0.4186], ["Si", 1.0, 0.5, 0.3774], ["Si", 0.1667, 0.8333, 0.3774], ["Si", 0.0, 0.0, 0.3774], ["Si", 0.1667, 0.3333, 0.3774], ["Si", 0.3333, 0.6667, 0.3774], ["Si", 0.3333, 0.1667, 0.3774], ["Si", 0.5, 0.5, 0.3774], ["Si", 0.6667, 0.8333, 0.3774], ["Si", 0.5, 1.0, 0.3774], ["Si", 0.6667, 0.3333, 0.3774], ["Si", 0.8333, 0.6667, 0.3774], ["Si", 0.8333, 0.1667, 0.3774], ["C", 0.1667, 0.6667, 0.3637], ["C", 0.3333, 0.0, 0.3637], ["C", 0.1667, 0.1667, 0.3637], ["C", 0.3333, 0.5, 0.3637], ["C", 0.5, 0.8333, 0.3637], ["C", 0.5, 0.3333, 0.3637], ["C", 0.6667, 0.6667, 0.3637], ["C", 0.8333, 0.0, 0.3637], ["C", 0.6667, 0.1667, 0.3637], ["C", 0.8333, 0.5, 0.3637], ["C", 0.0, 0.8333, 0.3637], ["C", 0.0, 0.3333, 0.3637], ["H", 0.1667, 0.6667, 0.3404], ["H", 0.3333, 0.0, 0.3404], ["H", 0.1667, 0.1667, 0.3404], ["H", 0.3333, 0.5, 0.3404], ["H", 0.5, 0.8333, 0.3404], ["H", 0.5, 0.3333, 0.3404], ["H", 0.6667, 0.6667, 0.3404], ["H", 0.8333, 0.0, 0.3404], ["H", 0.6667, 0.1667, 0.3404], ["H", 0.8333, 0.5, 0.3404], ["H", 0.0, 0.8333, 0.3404], ["H", 0.0, 0.3333, 0.3404], ["Si", 0.0014, 0.5001, 0.0004], ["Si", 0.1666, 0.8307, 0.9998], ["Si", 0.9989, 0.9981, 0.9999], ["Si", 0.1678, 0.3328, 0.9994], ["Si", 0.3304, 0.6645, 0.9999], ["Si", 0.3326, 0.1649, 0.9993], ["Si", 0.4994, 0.5, 0.9995], ["Si", 0.6644, 0.8321, 0.0001], ["Si", 0.4989, 0.9982, 0.9989], ["Si", 0.6667, 0.3322, 0.9997], ["Si", 0.8313, 0.6606, 0.9997], ["Si", 0.833, 0.1656, 0.9998], ["C", 0.1663, 0.6656, 0.014], ["C", 0.3329, 0.9984, 0.013], ["C", 0.1662, 0.1653, 0.0131], ["C", 0.3329, 0.4998, 0.0133], ["C", 0.4975, 0.8318, 0.0131], ["C", 0.5, 0.3327, 0.0131], ["C", 0.6667, 0.6658, 0.0133], ["C", 0.8324, 0.9988, 0.0136], ["C", 0.6652, 0.1648, 0.0129], ["C", 0.8331, 0.4967, 0.0136], ["C", 0.9991, 0.8306, 0.0128], ["C", 0.0005, 0.3327, 0.0131], ["Si", 0.1667, 0.6665, 0.0549], ["Si", 0.3333, 0.9997, 0.0544], ["Si", 0.1665, 0.1664, 0.0545], ["Si", 0.3331, 0.5, 0.0546], ["Si", 0.4993, 0.833, 0.0545], ["Si", 0.5, 0.3332, 0.0544], ["Si", 0.6667, 0.6665, 0.0545], ["Si", 0.8332, 0.9998, 0.0547], ["Si", 0.6661, 0.1662, 0.0544], ["Si", 0.8331, 0.4993, 0.0548], ["Si", 0.9998, 0.8329, 0.0544], ["Si", 0.0002, 0.3332, 0.0545], ["C", 0.1667, 0.5, 0.0684], ["C", 0.3333, 0.8333, 0.0684], ["C", 0.1667, 1.0, 0.0684], ["C", 0.3333, 0.3333, 0.0684], ["C", 0.5, 0.6667, 0.0684], ["C", 0.5, 0.1667, 0.0684], ["C", 0.6667, 0.5, 0.0684], ["C", 0.8333, 0.8333, 0.0684], ["C", 0.6667, 1.0, 0.0684], ["C", 0.8333, 0.3333, 0.0684], ["C", 0.0, 0.6667, 0.0684], ["C", 0.0, 0.1667, 0.0684], ["Si", 0.1667, 0.5, 0.1096], ["Si", 0.3333, 0.8333, 0.1096], ["Si", 0.1667, 1.0, 0.1096], ["Si", 0.3333, 0.3333, 0.1096], ["Si", 0.5, 0.6667, 0.1096], ["Si", 0.5, 0.1667, 0.1096], ["Si", 0.6667, 0.5, 0.1096], ["Si", 0.8333, 0.8333, 0.1096], ["Si", 0.6667, 1.0, 0.1096], ["Si", 0.8333, 0.3333, 0.1096], ["Si", 0.0, 0.6667, 0.1096], ["Si", 0.0, 0.1667, 0.1096], ["C", 0.1667, 0.6667, 0.1234], ["C", 0.3333, 0.0, 0.1234], ["C", 0.1667, 0.1667, 0.1234], ["C", 0.3333, 0.5, 0.1234], ["C", 0.5, 0.8333, 0.1234], ["C", 0.5, 0.3333, 0.1234], ["C", 0.6667, 0.6667, 0.1234], ["C", 0.8333, 0.0, 0.1234], ["C", 0.6667, 0.1667, 0.1234], ["C", 0.8333, 0.5, 0.1234], ["C", 0.0, 0.8333, 0.1234], ["C", 0.0, 0.3333, 0.1234], ["Si", 0.1667, 0.6667, 0.1645], ["Si", 0.3333, 0.0, 0.1645], ["Si", 0.1667, 0.1667, 0.1645], ["Si", 0.3333, 0.5, 0.1645], ["Si", 0.5, 0.8333, 0.1645], ["Si", 0.5, 0.3333, 0.1645], ["Si", 0.6667, 0.6667, 0.1645], ["Si", 0.8333, 0.0, 0.1645], ["Si", 0.6667, 0.1667, 0.1645], ["Si", 0.8333, 0.5, 0.1645], ["Si", 0.0, 0.8333, 0.1645], ["Si", 0.0, 0.3333, 0.1645], ["C", 1.0, 0.5, 0.1781], ["C", 0.1667, 0.8333, 0.1781], ["C", 0.0, 0.0, 0.1781], ["C", 0.1667, 0.3333, 0.1781], ["C", 0.3333, 0.6667, 0.1781], ["C", 0.3333, 0.1667, 0.1781], ["C", 0.5, 0.5, 0.1781], ["C", 0.6667, 0.8333, 0.1781], ["C", 0.5, 1.0, 0.1781], ["C", 0.6667, 0.3333, 0.1781], ["C", 0.8333, 0.6667, 0.1781], ["C", 0.8333, 0.1667, 0.1781], ["Si", 1.0, 0.5, 0.2193], ["Si", 0.1667, 0.8333, 0.2193], ["Si", 0.0, 0.0, 0.2193], ["Si", 0.1667, 0.3333, 0.2193], ["Si", 0.3333, 0.6667, 0.2193], ["Si", 0.3333, 0.1667, 0.2193], ["Si", 0.5, 0.5, 0.2193], ["Si", 0.6667, 0.8333, 0.2193], ["Si", 0.5, 1.0, 0.2193], ["Si", 0.6667, 0.3333, 0.2193], ["Si", 0.8333, 0.6667, 0.2193], ["Si", 0.8333, 0.1667, 0.2193], ["C", 0.1667, 0.6667, 0.233], ["C", 0.3333, 0.0, 0.233], ["C", 0.1667, 0.1667, 0.233], ["C", 0.3333, 0.5, 0.233], ["C", 0.5, 0.8333, 0.233], ["C", 0.5, 0.3333, 0.233], ["C", 0.6667, 0.6667, 0.233], ["C", 0.8333, 0.0, 0.233], ["C", 0.6667, 0.1667, 0.233], ["C", 0.8333, 0.5, 0.233], ["C", 0.0, 0.8333, 0.233], ["C", 0.0, 0.3333, 0.233], ["H", 0.1667, 0.6667, 0.2563], ["H", 0.3333, 0.0, 0.2563], ["H", 0.1667, 0.1667, 0.2563], ["H", 0.3333, 0.5, 0.2563], ["H", 0.5, 0.8333, 0.2563], ["H", 0.5, 0.3333, 0.2563], ["H", 0.6667, 0.6667, 0.2563], ["H", 0.8333, 0.0, 0.2563], ["H", 0.6667, 0.1667, 0.2563], ["H", 0.8333, 0.5, 0.2563], ["H", 0.0, 0.8333, 0.2563], ["H", 0.0, 0.3333, 0.2563], ["O", 0.3388, 0.6618, 0.6322], ["O", 0.4431, 0.4283, 0.9091], ["Zn", 0.4322, 0.283, 0.8826], ["Zn", 0.8741, 0.08, 0.763], ["Zn", 0.209, 0.0448, 0.8259], ["Zn", 0.8331, 0.8297, 0.6592], ["Zn", 0.5085, 0.6743, 0.6573], ["O", 0.8335, 0.1701, 0.6331], ["Zn", 0.3378, 0.8255, 0.6543], ["O", 0.7902, 0.784, 0.9083], ["Zn", 0.7053, 0.176, 0.8089], ["Zn", 0.9824, 0.8146, 0.8969], ["Zn", 0.5988, 0.6238, 0.9073], ["O", 0.8336, 0.9905, 0.683], ["O", 0.3154, 0.4798, 0.6858], ["O", 0.2269, 0.0399, 0.7416], ["O", 0.7159, 0.7901, 0.7967], ["O", 0.0131, 0.3375, 0.6861], ["O", 0.698, 0.8533, 0.8516], ["Zn", 0.0451, 0.6946, 0.8165], ["Zn", 0.2885, 0.9314, 0.8781], ["O", 0.3039, 0.8249, 0.9138], ["Zn", 0.5242, 0.8502, 0.7635], ["O", 0.7324, 0.5464, 0.7484], ["Zn", 0.4249, 0.5087, 0.7775], ["O", 0.6691, 0.0332, 0.9029], ["O", 0.6596, 0.831, 0.9643], ["Zn", 0.4956, 0.3307, 0.9428], ["O", 0.9891, 0.1573, 0.9039], ["O", 0.5339, 0.2011, 0.7407], ["O", 0.0115, 0.5182, 0.9643], ["O", 0.8351, 0.1686, 0.9641], ["Zn", 0.0035, 0.6779, 0.6753], ["Zn", 0.677, 0.1575, 0.9406], ["O", 0.9956, 0.6522, 0.9139], ["O", 0.9916, 0.9951, 0.9639], ["O", 0.4963, 0.498, 0.6328], ["O", 0.4899, 0.3174, 0.6861], ["O", 0.8119, 0.3279, 0.9086], ["O", 0.8709, 0.1605, 0.7997], ["O", 0.57, 0.7203, 0.7385], ["O", 0.507, 0.0223, 0.7955], ["O", 0.4947, 0.5008, 0.8193], ["O", 0.403, 0.6833, 0.7884], ["Zn", 0.9908, 0.167, 0.6573], ["Zn", 0.4835, 0.5611, 0.7122], ["O", 0.9995, 0.0092, 0.6323], ["Zn", 0.2914, 0.3747, 0.8345], ["Zn", 0.198, 0.5509, 0.7784], ["O", 0.1754, 0.8226, 0.9638], ["O", 0.4922, 0.4957, 0.9639], ["Ta", 0.8517, 0.8439, 0.8282], ["Zn", 0.3192, 0.0131, 0.9371], ["Zn", 0.6682, 0.8888, 0.7102], ["Zn", 0.1653, 0.5125, 0.6564], ["Zn", 0.741, 0.7323, 0.7566], ["O", 0.2017, 0.5385, 0.7355], ["Zn", 0.5367, 0.8656, 0.8778], ["Zn", 0.3273, 0.4849, 0.9395], ["O", 0.177, 0.8378, 0.6323], ["Zn", 0.7053, 0.1907, 0.723], ["O", 0.4904, 0.8214, 0.6846], ["Zn", 0.8372, 0.4877, 0.94], ["O", 0.0635, 0.2215, 0.7438], ["O", 0.4851, 0.0276, 0.862], ["O", 0.9976, 0.493, 0.6335], ["O", 0.2019, 0.8591, 0.8369], ["Zn", 0.8385, 0.3449, 0.661], ["Zn", 0.3452, 0.2179, 0.7159], ["Zn", 0.6751, 0.4694, 0.7088], ["Zn", 0.1232, 0.1175, 0.884], ["O", 0.1698, 0.193, 0.6922], ["O", 0.1686, 0.5135, 0.9139], ["Ta", 0.1554, 0.668, 0.935], ["O", 0.0199, 0.9607, 0.8048], ["O", 0.7193, 0.3732, 0.7989], ["Zn", 0.3959, 0.888, 0.8262], ["Zn", 0.8139, 0.9712, 0.8893], ["O", 0.8266, 0.6486, 0.964], ["Ta", 0.3988, 0.0561, 0.763], ["O", 0.8587, 0.3675, 0.7435], ["O", 0.0215, 0.8664, 0.6817], ["O", 0.7883, 0.2275, 0.8506], ["O", 0.1855, 0.684, 0.6809], ["O", 0.9959, 0.7027, 0.7741], ["Zn", 0.8247, 0.8183, 0.9494], ["Zn", 0.6795, 0.5149, 0.6532], ["Zn", 0.9968, 0.3397, 0.8916], ["O", 0.1666, 0.3328, 0.6337], ["Zn", 0.3362, 0.335, 0.6581], ["Zn", 0.0024, 0.1688, 0.9458], ["O", 0.1695, 0.3335, 0.9636], ["Zn", 0.0144, 0.33, 0.8196], ["O", 0.5011, 0.9962, 0.9623], ["O", 0.2729, 0.204, 0.8548], ["O", 0.4721, 0.7033, 0.9068], ["O", 0.6668, 0.8379, 0.6331], ["O", 0.6665, 0.3391, 0.6324], ["O", 0.8245, 0.5014, 0.6819], ["Zn", 0.529, 0.7041, 0.8232], ["Ta", 0.8548, 0.4902, 0.7703], ["Zn", 0.0504, 0.8973, 0.7636], ["O", 0.847, 0.6653, 0.8322], ["O", 0.6883, 0.0205, 0.7431], ["O", 0.3622, 0.3894, 0.7407], ["O", 0.3207, 0.6624, 0.9632], ["O", 0.6705, 0.333, 0.9631], ["O", 0.3308, 0.1623, 0.6345], ["Ta", 0.6579, 0.2045, 0.8794], ["O", 0.3229, 0.1414, 0.7916], ["Zn", 0.1547, 0.9889, 0.6519], ["O", 0.4968, 0.0035, 0.6338], ["Zn", 0.5228, 0.1869, 0.659], ["Zn", 0.004, 0.0022, 0.7079], ["Zn", 0.5031, 0.8301, 0.9408], ["Zn", 0.669, 0.0084, 0.6583], ["Zn", 0.6544, 0.4653, 0.828], ["O", 0.3931, 0.7314, 0.8492], ["O", 0.6738, 0.1708, 0.6818], ["O", 0.6468, 0.6382, 0.6836], ["O", 0.9019, 0.9202, 0.7444], ["Zn", 0.2123, 0.2237, 0.7709], ["O", 0.1788, 0.9857, 0.9036], ["O", 0.9685, 0.939, 0.8638], ["Zn", 0.3095, 0.7366, 0.7142], ["O", 0.3382, 0.1641, 0.9638], ["O", 0.1352, 0.4021, 0.8568], ["O", 0.6165, 0.3469, 0.8627], ["Ta", 0.152, 0.3645, 0.7142], ["O", 0.3581, 0.8742, 0.7464], ["O", 0.5025, 0.1849, 0.9124], ["O", 0.209, 0.3722, 0.7963], ["O", 0.8371, 0.6805, 0.6325], ["Zn", 0.284, 0.5838, 0.8775], ["O", 0.0217, 0.5083, 0.7997]]}, "definitions": "The barrier for holes is the channel's valence edge less the insulator's, and that for electrons is the insulator's conduction edge less the channel's. By our own rule, the glass's valence edge passes over one filled level for every 20 anions, which in oxides usually puts it 0.2 to 0.7 eV under the highest, and with nitrogen can put it further. Its conduction edge passes over up to as many empty levels that are spread over fewer than ten atoms.", "run_times": ["r²SCAN and HSE06 on the channel's crystal (8 atoms): 8 s on 16 vCPUs (Intel Xeon).", "melt, quench and vibrations of the glass with PET-MAD, 6 runs (131 atoms): 2,982 to 3,126 s each on 4 vCPUs (AMD EPYC).", "r²SCAN relaxation of the glass in the DFT code, 6 runs (131 atoms): 144 to 1,215 s each on 16 vCPUs (AMD EPYC, Intel Xeon).", "levels of the glass in the DFT code, once with HSE06 and twice with dielectric-dependent PBE0, 6 runs (131 atoms): 438 to 1,562 s each on 16 vCPUs (AMD EPYC, Intel Xeon).", "melt and quench of the insulator on the channel with PET-MAD, 10 runs (303 atoms): 1,312 to 2,355 s each on 16 vCPUs (AMD EPYC).", "r²SCAN relaxation of the stack in the DFT code, 10 runs (399 atoms): 223 to 503 s each on 16 vCPUs (AMD EPYC, Intel Xeon)."]}